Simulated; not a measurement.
{"formula": "CuF", "space_group": "F-43m", "property": "relaxed structure and ground state", "method": {"name": "r²SCANh", "program": "dft", "in_general": "The crystal is relaxed with density functional theory in a plane-wave PAW code, using r²SCANh, a hybrid of r²SCAN with a tenth of exact exchange, with spin. DFT starts from a learned potential's guess (PET-MAD or PET-OMat) where that lies near the starting structure, and from the starting structure too where the guess goes far. A few collinear magnetic orders are tried wherever a moment survives, and the relaxation keeps the starting symmetry unless such an order lowers it. All this is at 0 K, for perfectly ordered crystals, without zero-point energy, spin–orbit coupling, a Hubbard U or long-range dispersion forces. Here r²SCAN relaxes each crystal first and searches its magnetic orders. r²SCANh then relaxes it again on a coarser k-mesh, and its energy is corrected to the usual mesh by the change that r²SCAN shows between the two. That leaves an error of about 2 meV per atom in an insulator, and up to 20 in a metal. Where both functionals give a crystal no moments and a gap of over 0.15 eV, and r²SCAN shows that the coarser mesh displaces its structure, that is corrected in the same way.", "caveats": ["This zinc-blende CuF rests on an early report, and its existence is doubted."]}, "notes": ["r²SCANh began from r²SCAN's result, and ran on a coarser k-mesh. Its energy is corrected to the usual mesh by the change that r²SCAN shows between the two, which in a metal leaves it uncertain by 5 to 20 meV per atom."], "values": {"volume_Å3_per_atom": 13.7, "density_g_per_cm3": 5.0, "formation_energy_eV_per_atom": -1.024, "band_gap_eV": 0.0, "magnetic_order": "none"}, "structure": {"cell": {"a": 4.786}, "sites": [["Cu", "4a", 0, 0, 0], ["F", "4c", 0.25, 0.25, 0.25]], "relaxed_in": "r²SCANh", "starting_structure": "a calculated one from the Materials Project", "before_relaxation": {"space_group": "F-43m", "cell": {"a": 4.847}, "sites": [["Cu", "4a", 0, 0, 0], ["F", "4c", 0.25, 0.25, 0.25]]}}, "notes_on_the_results": {"notes": ["Relaxed CuF: space group F-43m, 2 atoms in the primitive cell, 13.70 Å³ per atom, 5.00 g/cm³", "Neighbours: Cu has 4 F at 2.07 Å [CuF₄ tetrahedron]. F has 4 Cu at 2.07 Å. The shortest Cu–Cu distance is 3.38 Å.", "Formation energy: −1.024 eV per atom, from fcc Cu (space group Fm-3m) and F₂ molecules.", "Magnetism: no moments. No lower state with moments came from a search in r²SCAN, or from a start with high spins in r²SCANh.", "r²SCAN had relaxed the crystal to 13.65 Å³ per atom.", "Band gap (r²SCANh): none, so it is a metal."]}, "run_times": {"this_calculation": ["The learned potential PET-MAD, first guess at the structure, which DFT may not use (2 atoms): 13 s on 4 vCPUs (Intel Xeon).", "r²SCAN single point, 9 runs: from 1 s (2 atoms, 9×9×9 k-mesh, light settings) to 12 s (4 atoms, 432 k-points, spin-polarised, light settings) on 4 vCPUs, summing to 40 s.", "r²SCAN relaxation, 2 runs (2 atoms): 8 s (20×20×20 k-mesh, 2 steps) and 89 s (15×15×15 k-mesh, spin-polarised, 4 steps) on 4 vCPUs.", "r²SCANh single point, 4 runs (2 atoms, 12×12×12 k-mesh): from 16 s to 58 s (spin-polarised) on 16 vCPUs (AMD EPYC), summing to 2.4 min.", "PBEsol+U single point (2 atoms, 5×5×5 k-mesh, spin-polarised): 1 s on 4 vCPUs (AMD EPYC).", "r²SCANh relaxation (2 atoms, 12×12×12 k-mesh, 4 steps): 58 s on 16 vCPUs (AMD EPYC).", "Together these used 64 vCPU-minutes."]}}